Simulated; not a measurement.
{"property": "core-level binding energies and their shifts (XPS)", "surface": "bare Mo(110)", "species": "Ti(OiPr)4 (tetraisopropoxotitanium), adsorbed whole. 2 of its O are each bonded to 1 Mo of the surface; 1 of its O is bonded to 2 Mo of the surface.", "structure_from": "r²SCAN+rVV10 in our DFT code relaxed it, after a search with a learned potential. It's the lowest structure found in which the adsorbate stays whole, and its reactions, which may lead lower, weren't searched for. In that functional it lies at -3.67 eV from the clean slab and the free adsorbate.", "series": ["Core levels after adsorption of compounds of Ti on bare Mo(110), changing the ligands", "Core levels after adsorption of Ti(OiPr)4 on the close-packed faces of bare metals, changing the metal", "Core levels after adsorption of Ti(OiPr)4 on the metals, nitrides and oxides that meet in selective deposition, changing the surface"], "slab": "The slab was cut from the bulk crystal, with 4 atomic layers. The lowest 2 are held at the bulk's places. Its pattern was then repeated in a wider cell. Here its cell has 88 Mo, Ti, 12 C, 4 O and 28 H in all, on 1.54 nm², which makes 0.65 of the added species per nm².", "definition": "A binding energy is the energy that takes one electron out of that atom's core shell, with the other electrons relaxed and the nuclei held, as in the main line of an X-ray photoelectron spectrum (XPS). It counts from the Fermi level. For a shift from a gas, the clean face's work function is added. A shift is this line less the other, so that a positive one is a higher binding energy. Its initial-state part is the change in the depth of the shell's Kohn–Sham level without a hole, and its final-state part is the rest, which is negative where the hole is better screened. Satellites, multiplets and vibrations are left out.", "method": "Plane-wave PAW DFT in VASP 6.6.1, in r²SCAN, RPBE and PBEsol, all on that one structure, with a cutoff of 450 eV, real-space projectors, Gaussian smearing of 0.15 eV, a shifted 3×3 mesh, and the Coulomb kernel cut off across the vacuum. The PAW files are Mo_sv, Ti_sv, C, O and H. Each energy is the difference of two self-consistent total energies, with and without the hole (ΔSCF). The hole is spherical and has no spin, and the rest of the core is frozen. The runs have no spin. The electron goes to the Fermi level. Our own classical correction, for a charge and its mirror image with the calculated dipole, takes out the repulsion of the hole's periodic images. Charges are Bader's, from critic2, and count the hole's own. They're only a rough guide to a shift, since a hole makes its atom's basin swell, and the border between two atoms of one element moves easily. So a species' gain of Bader electrons overstates what the hole draws from the slab, most of all where its atom is bonded to the surface. A bond here is a distance within about 0.4 Å of the sum of two covalent radii.", "scale": "The calculation gives only differences, so each functional is made to match one measured line of each element, which no shift depends on: Ti 2p3/2 at 453.8 eV from the Fermi level in titanium (as given by the X-Ray Data Booklet); O 1s at 539.9 eV in H2O gas (as given by Ozaki et al., 2016); C 1s at 290.84 eV in CH4 gas (as given by Wang and Chong, 2025); Mo 3d5/2 at 227.9 eV from the Fermi level in molybdenum (as given by the X-Ray Data Booklet).", "known_errors": "Our lab check was on faces of metals, clean and with atoms or small molecules. r²SCAN missed 19 measured shifts of the substrate's own top atoms by 0.07 eV on average, or 20% of their mean size (RPBE by 0.06 eV and PBEsol by 0.06 eV), and by 0.1 at most, and had the right sign in 15 of the 15 of 0.2 eV or more. It missed 34 binding energies by 0.20 eV on average, or 0.05% (RPBE by 0.26 eV and PBEsol by 0.27 eV), and by 0.7 at most. In a change of those from one species or surface to another it missed by 0.29 eV, or 23% of the changes' mean size. That met our own marks. It had no case like this one, with such a species on this sort of substrate, so these values' errors may be larger. A transition metal's own line in a compound is less sure: r²SCAN missed 6 measured shifts of Ti, Cr, Fe and Co between gases by 0.45 eV on average, or 18% (HSE06 by 0.30 eV). The scale of Ti is set in a metallic crystal, and carries over to other materials less well. On such scales r²SCAN's binding energies of gases were off from measurements by -0.1 to +0.1 eV for Sn, -1.2 to -0.3 eV for Ti, -1.1 to -0.3 eV for Cr, +0.3 to +0.4 eV for Fe and +0.2 to +0.9 eV for Co (at most 0.3%), and no other element was tested. A distance between such a line and another element's has that error too, and shifts between like compounds should be surer. On the molecules by which we chose the PAW files, r²SCAN's shifts differed on average from those of all-electron PySCF, whose whole core relaxes, by 0.09 eV for Ti (3%; 3 molecules; 0.10 eV in the final-state part alone), 0.03 eV for O (2%; 8 molecules; 0.05 eV in the final-state part alone), 0.05 eV for C (1%; 10 molecules; 0.03 eV in the final-state part alone) and 0.17 eV for Mo (3%; 4 molecules; 0.04 eV in the final-state part alone). In tests on Al, Cu or Ru, a line moved by 0.02 eV on average and 0.07 at most with the holes twice as far apart, at the same coverage (6 holes, in PBEsol); by 0.01 eV on average and 0.02 at most with a finer k-mesh (6 holes, in PBEsol); by 0.04 eV on average and 0.14 at most with a cutoff of 600 eV and exact projectors (6 holes, in r²SCAN). At the top of a tall species the holes' distance moved one by 0.11 eV. No thicker slab of a metal was tested. No shift of a surface species from a free molecule was checked against measurements, and such a one also has the error of the face's vacuum level. The lines are for this coverage, and include the field of the species in the other cells. In three PBEsol tests outside metals, a quarter of the coverage moved a line by 0.14 to 0.37 eV, or 14 to 27% of the species' change to the vacuum level. A line also depends on its structure: bonds 0.02 Å shorter moved one molecule's Hf 4f by 0.22 eV.", "substrate": {"about": "Its own lines are of a hole in a supercell of 64 atoms of the bulk crystal, at the slab's calculated lattice. The scales' crystals have lattices of their own, so even a pure metal's line can differ a little from the one that sets its scale.", "binding_energy_eV": {"Mo 3d5/2": {"r²SCAN": 227.9, "RPBE": 227.9, "PBEsol": 227.9}}, "clean_face's_work_function_eV": {"r²SCAN": 4.63, "RPBE": 4.45, "PBEsol": 4.74}, "work_function_with_the_species_in_r²SCAN_eV": 3.06}, "lines": [{"line": "Ti 2p3/2", "atom": "Ti1", "which_is": "Ti in Ti(OiPr)4, bonded to 4 O", "atoms_like_it_with_itself": 1, "bond_lengths_ang": {"O": [1.82, 1.89, 1.93, 2.02]}, "height_over_the_clean_face's_outermost_heavy_atom_ang": 2.5, "doubt": "So cases with and without spin compare poorly.", "binding_energy_eV": {"RPBE": 455.42, "PBEsol": 455.4}, "shifts": [{"from": "free Ti(OiPr)4's Ti bonded to 4 O", "eV": {"RPBE": -2.13, "PBEsol": -1.84}, "initial-state_part_in_r²SCAN_eV": 1.4, "final-state_part_in_r²SCAN_eV": -3.56}], "in_r²SCAN": {"bader_charge_without_and_with_the_hole_e": [1.93, 1.56], "species'_gain_of_bader_electrons_with_the_hole": 1.2, "correction_for_the_hole's_images_already_included_eV": 0.0}}, {"line": "O 1s", "atom": "O2", "which_is": "O in Ti(OiPr)4, bonded to C and Ti, and to 2 Mo of the surface", "atoms_like_it_with_itself": 1, "bond_lengths_ang": {"C": [1.46], "Ti": [2.02], "surface Mo": [2.25, 2.39]}, "height_over_the_clean_face's_outermost_heavy_atom_ang": 1.9, "binding_energy_eV": {"r²SCAN": 532.03, "RPBE": 531.99, "PBEsol": 532.17}, "shifts": [{"from": "free Ti(OiPr)4's O bonded to C and Ti", "eV": {"r²SCAN": 0.34, "RPBE": 0.26, "PBEsol": 0.48}, "initial-state_part_in_r²SCAN_eV": 2.68, "final-state_part_in_r²SCAN_eV": -2.34}], "in_r²SCAN": {"bader_charge_without_and_with_the_hole_e": [-1.23, -0.78], "species'_gain_of_bader_electrons_with_the_hole": 0.58, "correction_for_the_hole's_images_already_included_eV": 0.0}}, {"line": "C 1s", "atom": "C3", "which_is": "C in Ti(OiPr)4, bonded to H, O and 2 C", "atoms_like_it_with_itself": 4, "bond_lengths_ang": {"H": [1.1], "O": [1.43], "C": [1.51, 1.51]}, "height_over_the_clean_face's_outermost_heavy_atom_ang": 3.3, "binding_energy_eV": {"r²SCAN": 286.73, "RPBE": 286.64, "PBEsol": 286.66}, "shifts": [{"from": "free Ti(OiPr)4's C bonded to H, O and 2 C", "eV": {"r²SCAN": -0.38, "RPBE": -0.54, "PBEsol": -0.38}, "initial-state_part_in_r²SCAN_eV": 1.69, "final-state_part_in_r²SCAN_eV": -2.07}], "in_r²SCAN": {"bader_charge_without_and_with_the_hole_e": [0.55, -0.58], "species'_gain_of_bader_electrons_with_the_hole": 0.58, "range_of_the_like_atoms'_initial-state_shifts_from_this_one_eV": [-0.1, 0.12], "correction_for_the_hole's_images_already_included_eV": -0.02}}, {"line": "O 1s", "atom": "O4", "which_is": "O in Ti(OiPr)4, bonded to C and Ti, and to Mo of the surface", "atoms_like_it_with_itself": 2, "bond_lengths_ang": {"C": [1.43], "Ti": [1.93], "surface Mo": [2.14]}, "height_over_the_clean_face's_outermost_heavy_atom_ang": 2.3, "binding_energy_eV": {"r²SCAN": 531.68, "RPBE": 531.64, "PBEsol": 531.81}, "shifts": [{"from": "free Ti(OiPr)4's O bonded to C and Ti", "eV": {"r²SCAN": -0.01, "RPBE": -0.09, "PBEsol": 0.12}, "initial-state_part_in_r²SCAN_eV": 2.22, "final-state_part_in_r²SCAN_eV": -2.23}], "in_r²SCAN": {"bader_charge_without_and_with_the_hole_e": [-1.21, -0.76], "species'_gain_of_bader_electrons_with_the_hole": 0.61, "range_of_the_like_atoms'_initial-state_shifts_from_this_one_eV": [0.0, 0.25], "correction_for_the_hole's_images_already_included_eV": -0.01}}, {"line": "O 1s", "atom": "O5", "which_is": "O in Ti(OiPr)4, bonded to C and Ti", "atoms_like_it_with_itself": 1, "bond_lengths_ang": {"C": [1.41], "Ti": [1.82]}, "height_over_the_clean_face's_outermost_heavy_atom_ang": 4.3, "doubt": "With a hole in every cell the work function is under 2 eV, so the species probably draws too many electrons. In one such test, putting the holes twice as far apart cut those by 30%, and the line by 0.11 eV. The hole draws much of an electron from the slab, although it lies over 4 Å above the surface. That state may be weak in a spectrum, whose main line would then lie higher.", "binding_energy_eV": {"r²SCAN": 531.58, "RPBE": 531.49, "PBEsol": 531.66}, "shifts": [{"from": "free Ti(OiPr)4's O bonded to C and Ti", "eV": {"RPBE": -0.24, "PBEsol": -0.03}, "initial-state_part_in_r²SCAN_eV": 1.84, "final-state_part_in_r²SCAN_eV": -1.95}], "in_r²SCAN": {"bader_charge_without_and_with_the_hole_e": [-1.18, -0.72], "species'_gain_of_bader_electrons_with_the_hole": 0.74, "correction_for_the_hole's_images_already_included_eV": -0.06}}, {"line": "C 1s", "atom": "C6", "which_is": "C in Ti(OiPr)4, bonded to 3 H and C", "atoms_like_it_with_itself": 8, "bond_lengths_ang": {"H": [1.09, 1.09, 1.09], "C": [1.51]}, "height_over_the_clean_face's_outermost_heavy_atom_ang": 3.7, "binding_energy_eV": {"r²SCAN": 285.23, "RPBE": 285.24, "PBEsol": 285.16}, "shifts": [{"from": "free Ti(OiPr)4's C bonded to 3 H and C", "eV": {"r²SCAN": -0.28, "RPBE": -0.41, "PBEsol": -0.27}, "initial-state_part_in_r²SCAN_eV": 1.55, "final-state_part_in_r²SCAN_eV": -1.83}], "in_r²SCAN": {"bader_charge_without_and_with_the_hole_e": [0.04, -1.11], "species'_gain_of_bader_electrons_with_the_hole": 0.5, "range_of_the_like_atoms'_initial-state_shifts_from_this_one_eV": [0.23], "correction_for_the_hole's_images_already_included_eV": -0.03}}, {"line": "Mo 3d5/2", "atom": "Mo7", "which_is": "surface Mo bonded to 10 Mo, and to O of the species", "atoms_like_it_with_itself": 4, "bond_lengths_ang": {"Mo": "2.66 to 3.21", "species O": [2.39]}, "height_over_the_clean_face's_outermost_heavy_atom_ang": 0.1, "binding_energy_eV": {"r²SCAN": 227.78, "RPBE": 227.77, "PBEsol": 227.78}, "shifts": [{"from": "the substrate's own line", "eV": {"r²SCAN": -0.12, "RPBE": -0.13}, "initial-state_part_in_r²SCAN_eV": 0.05, "final-state_part_in_r²SCAN_eV": -0.17}], "in_r²SCAN": {"bader_charge_without_and_with_the_hole_e": [0.14, -0.28], "range_of_the_like_atoms'_initial-state_shifts_from_this_one_eV": [-0.1, 0.13], "correction_for_the_hole's_images_already_included_eV": 0.0}}], "agreement_of_the_functionals": {"shifts_whose_sign_they_agree_on": 5, "shifts_whose_sign_they_disagree_on": 0, "other_shifts_within_0.1_eV_of_zero_in_one_or_more": 2, "their_mean_span": "0.18 eV, or 37% of the shifts' mean size"}, "clean_face's_top_atoms'_binding_energies_in_r²SCAN_eV": ["Mo bonded to 10 Mo, 0.0 Å deep: 227.71", "Mo bonded to 14 Mo, 2.1 Å deep: 228.03"], "structure": {"about": "In Å, with z along the outward normal. The atoms with lines are numbered, and the rest of the species and the slab's nearest atoms follow.", "cell_ang": [[12.963, 0.0, 0.0], [-6.1, 11.862, 0.0], [0.0, 0.0, 25.0]], "atoms": ["Ti1 0.00 0.00 0.00", "O2 -1.87 -0.53 -0.57", "C3 2.14 2.04 0.77", "O4 1.47 1.24 -0.21", "O5 -0.29 0.33 1.76", "C6 -3.09 -1.64 1.19", "Mo7 -1.88 -2.02 -2.44", "C 0.52 0.18 4.03", "C -0.55 0.73 3.09", "C -0.66 2.24 3.19", "H 0.58 -0.91 3.95", "H 1.49 0.60 3.79", "H 0.28 0.43 5.06", "H -1.52 0.28 3.38", "H 0.31 2.71 3.02", "H -1.37 2.63 2.46", "H -1.01 2.53 4.19", "C 3.63 1.88 0.63", "C 1.69 3.48 0.68", "H 3.93 0.83 0.58", "H 4.00 2.41 -0.28", "H 4.16 2.36 1.46", "H 1.83 1.63 1.74", "H 0.60 3.56 0.64", "H 2.06 4.06 1.54", "H 2.13 3.98 -0.21", "C -3.30 0.87 0.91", "C -3.08 -0.47 0.24", "H -4.36 0.98 1.14", "H -2.73 0.95 1.83", "H -3.03 1.69 0.24", "H -3.92 -0.65 -0.49", "H -2.28 -1.55 1.91", "H -2.99 -2.58 0.64", "H -4.04 -1.67 1.74", "C 0.46 -3.17 1.57", "C 1.51 -2.58 0.66", "C 2.65 -1.88 1.37", "O 0.89 -1.65 -0.26", "H 0.90 -3.92 2.22", "H -0.33 -3.63 0.98", "H 0.02 -2.39 2.20", "H 1.92 -3.38 0.02", "H 3.16 -2.58 2.04", "H 3.38 -1.52 0.64", "H 2.28 -1.04 1.96", "Mo 0.92 -1.54 -2.39", "Mo 1.22 1.22 -2.34", "Mo -4.16 0.14 -2.55", "Mo -1.42 0.70 -2.40", "Mo 3.93 1.76 -2.49", "Mo 1.61 3.93 -2.49", "Mo -2.95 -0.94 -4.61", "Mo -2.20 -4.69 -2.48", "Mo -4.52 -2.58 -2.50", "Mo -0.66 -3.08 -4.61", "Mo -9.80 -3.68 -2.51", "Mo 0.46 -4.22 -2.51", "Mo -3.73 2.84 -2.50", "Mo -2.56 -7.38 -2.52", "Mo -3.33 -3.63 -4.63", "Mo -0.29 -0.39 -4.59", "Mo -9.41 -0.96 -2.53", "Mo 6.57 2.31 -2.51", "Mo -4.86 -5.24 -2.49", "Mo -6.79 -0.42 -2.50", "Mo -1.08 3.36 -2.49"]}, "run_times": ["the ground state of a slab in VASP, in PBEsol and then RPBE and then r²SCAN (133 atoms): 6,807 s on 16 vCPUs (Intel Xeon).", "a core hole of a slab in VASP, in PBEsol and then RPBE and then r²SCAN, 7 runs (133 atoms): 5,680 to 13,860 s each on 16 vCPUs (AMD EPYC, Intel Xeon)."]}